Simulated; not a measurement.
{"formula": "Li3Ga(BO3)2", "space_group": "P-1", "property": "Seebeck coefficient against doping and temperature", "of": {"carriers": "electrons"}, "method": {"name": "Boltzmann equation at a constant relaxation time, on HSE06's bands with spin–orbit coupling, as our own script fitted them to its levels and r²SCAN's", "program": "The DFT code and BoltzTraP2 26.3.1", "known_error": "In our only tests with gaps over 1 eV in r²SCAN, on three oxides and TiCoSb, whose gaps reach 2.2 eV, it fell short of all 14 measured coefficients, typically by a third."}, "notes": ["BoltzTraP2 interpolated the bands from 224 k-points that symmetry leaves distinct, and misses further points near the edges by about 1 meV.", "Each mass is that of one parabolic band with as many electrons and the same conductivity or Seebeck coefficient.", "The values without an axis are for grains of all orientations side by side. In so low a symmetry the axes are the conductivity's principal ones, which are found anew at each doping and temperature.", "While one sign of carrier conducts, the coefficient depends on how the relaxation time changes with energy, and not on its length. The second set of values has scattering in proportion to the density of states, which in doped crystals missed measurements by more, nearly always falling short, and sometimes had the wrong sign.", "The highest power factor is sought among the dopings of 10¹⁷ to 10²¹ per cm³ that give the coefficient the carriers' own sign, and leave the Fermi level within 0.5 eV of the gap.", "Doping only moves the Fermi level in the static crystal's bands, which is crude at 10²¹ per cm³. Phonon drag and polarons are left out, and whether the crystal can be so doped or so heated isn't calculated.", "The remaining notes are on the crystal's structure and ground state.", "The gap in r²SCAN is typically 20 to 30% too narrow, by our tests."], "caution": "Some of these results are doubtful; see the notes after them.", "structure": {"cell": {"a": 4.924, "b": 6.202, "c": 7.895, "alpha": 74.67, "beta": 90.84, "gamma": 90.46}, "sites": [["Li", "2i", 0.1761, 0.5335, 0.26], ["Li", "2i", 0.1659, 0.2425, 0.6085], ["Li", "2i", 0.3223, 0.4021, 0.9259], ["Ga", "2i", 0.3541, 0.0512, 0.2688], ["B", "2i", 0.1613, 0.8248, 0.9105], ["B", "2i", 0.3408, 0.6742, 0.5703], ["O", "2i", 0.1217, 0.1737, 0.0902], ["O", "2i", 0.2063, 0.5111, 0.6832], ["O", "2i", 0.2236, 0.7833, 0.4078], ["O", "2i", 0.2995, 0.6684, 0.0305], ["O", "2i", 0.2895, 0.9857, 0.778], ["O", "2i", 0.3894, 0.2661, 0.3985]], "relaxed_in": "r²SCAN", "starting_structure": "a calculated one from the Materials Project"}, "values": {"net_doping_per_cm3": [1e+18, 1e+19, 1e+20, 1e+21], "seebeck_coefficient_microvolt_per_K": {"300 K": [-434, -241, -84, null], "600 K": [-524, -328, -148, -37], "900 K": [-578, -380, -192, -54]}, "seebeck_coefficient_with_scattering_by_density_of_states_microvolt_per_K": {"300 K": [-383, -195, -56, null], "600 K": [-474, -279, -107, -8], "900 K": [-526, -329, -145, -17]}, "seebeck_coefficient_by_axis_microvolt_per_K": {"best conducting": {"300 K": [-434, -241, -85, null], "600 K": [-526, -329, -149, -40], "900 K": [-580, -382, -194, -58]}, "second": {"300 K": [-433, -240, -84, null], "600 K": [-524, -328, -148, -40], "900 K": [-578, -381, -193, -59]}, "third": {"300 K": [-433, -240, -84, null], "600 K": [-522, -326, -146, -27], "900 K": [-575, -377, -189, -38]}}, "conductivity_over_relaxation_time_1e18_per_ohm_m_s": {"300 K": [0.044, 0.44, 4.3, null], "600 K": [0.043, 0.43, 4.2, 33], "900 K": [0.041, 0.41, 4.0, 32]}, "conductivity_over_relaxation_time_by_axis_1e18_per_ohm_m_s": {"best conducting": {"300 K": [0.053, 0.53, 5.2, null], "600 K": [0.052, 0.52, 5.1, 42], "900 K": [0.05, 0.5, 4.9, 41]}, "second": {"300 K": [0.044, 0.43, 4.2, null], "600 K": [0.042, 0.42, 4.1, 33], "900 K": [0.041, 0.4, 4.0, 32]}, "third": {"300 K": [0.036, 0.36, 3.4, null], "600 K": [0.035, 0.35, 3.3, 24], "900 K": [0.033, 0.33, 3.2, 23]}}, "fermi_level_above_the_conduction_band_bottom_eV": {"300 K": [-0.06, 0.0, 0.12, null], "600 K": [-0.19, -0.06, 0.1, 0.5], "900 K": [-0.33, -0.15, 0.06, 0.49]}, "conductivity_mass_in_electron_masses": {"300 K": [0.63, 0.64, 0.66, null], "600 K": [0.66, 0.66, 0.68, 0.85], "900 K": [0.68, 0.68, 0.7, 0.88]}, "seebeck_mass_in_electron_masses": {"300 K": [0.63, 0.63, 0.64, null], "600 K": [0.64, 0.64, 0.64, 0.61], "900 K": [0.64, 0.64, 0.65, 0.6]}, "highest_power_factor_over_relaxation_time_1e10_W_per_m_K2_s": {"300 K": 3.3, "600 K": 9.1, "900 K": 16}, "doping_at_that_power_factor_per_cm3": {"300 K": 4e+19, "600 K": 1e+20, "900 K": 2e+20}, "seebeck_coefficient_at_that_power_factor_microvolt_per_K": {"300 K": -130, "600 K": -135, "900 K": -140}, "gap_of_these_bands_eV": 6.19}, "ground_state": {"method": "r²SCAN", "program": "dft", "energy_above_hull_meV_per_atom": 14, "magnetic_order": "none"}, "notes_on_the_results": {"notes": ["The bands are r²SCAN's, corrected by a fit to HSE06's own levels at 40 k-points. Near the edges the fit misses a point that is left out of it by about 3 meV, on average.", "The bands have a gap of 6.19 eV, against a gap of 4.97 eV in r²SCAN with spin–orbit coupling.", "Within 0.3 eV of their bottom, the conduction bands have minima at Γ (one valley).", "A null Seebeck coefficient at one doping is where the Fermi level would lie over 0.5 eV beyond the gap, which wasn't calculated.", "The remaining notes are on the crystal's structure and ground state.", "The crystal's relaxation moved far from the starting structure."]}, "run_times": {"this_property": ["r²SCAN+SOC single point with band energies, 4 runs (24 atoms, 48 k-points): from 18 s (bands at 10 k-points) to 47 s (bands at 111 k-points) on 16 vCPUs (AMD EPYC), summing to 2.1 min.", "Gaussian-process model of a hybrid's correction to the bands, 3 runs: 1 to 2 s each on 4 vCPUs (AMD EPYC), summing to 5 s.", "HSE06+SOC single point with band energies, 2 runs (24 atoms, 18 k-points, light settings): 84 s (bands at 12 k-points) and 2.2 min (bands at 18 k-points) on 16 vCPUs (AMD EPYC).", "BoltzTraP2, band interpolation and Boltzmann transport (24 atoms, 12 bands, 224 irreducible k-points): 6 s on 4 vCPUs (AMD EPYC).", "BoltzTraP2, band interpolation and search for valleys (24 atoms, 12 bands, 224 irreducible k-points): 3 s on 4 vCPUs (AMD EPYC).", "Together these used 92 vCPU-minutes."]}}